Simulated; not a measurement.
{"formula": "Eu5(BO3)3Cl", "space_group": "C222_1", "property": "orbital make-up of the electronic states", "method": {"name": "r²SCAN, with Löwdin's projections of the states", "program": "our DFT code", "known_error": "In our tests on 61 crystals, our DFT code and VASP agreed within 0.05 eV on a centre and 1 point on a share nine times in ten, but another choice of orbitals often changes a share by 10 to 60% of itself, and typically moves a centre by 0.1 eV, or by 0.3 for an early metal's d and 0.7 for a metal's p."}, "notes": ["Our DFT code projects the states on free atoms' orbitals, made orthogonal by Löwdin's method, and our own script averages over energy, so counts and shares are approximate.", "A shell's centre is the mean energy of the middle 80% of its filled states, over all its element's atoms, and its marks are the means around their 10% and 90% points. Its count includes its share of the bonds, so a formally empty shell has one too.", "What a shell has below the lowest energy that is counted, as in the 2s bands of N, O and F, is left out, so its count can be short.", "Energies are from the valence-band top, and states are counted down to −12 eV. A shell may have gaps between its marks, so its centre is a mean and needn't be a level. Weight in a distant band can pull a mark far out, and the centre too.", "The shares of the highest filled and the lowest empty state are means over any states that are degenerate with them. Those within 0.3 eV can differ, since a flatter band nearby can outweigh that state.", "The d shell of Eu is wide enough to take in part of the neighbours' states, so its weight in the filled states can be too high.", "These states are calculated without spin–orbit coupling, which would split Eu 4f.", "The remaining notes are on the crystal's structure and ground state.", "r²SCAN can make the volume of a compound of divalent Eu 5% too small.", "r²SCAN puts europium's filled 4f states too high, so the real gap may be much wider than r²SCAN's.", "r²SCAN can choose the wrong magnetic order, or give one to a crystal that really has none."], "caution": "Some of these results are doubtful; see the notes after them.", "values": {"filled_shells": {"Eu 5d": {"electrons_per_atom": 0.8, "centre_eV": -6.55, "lower_mark_eV": -8.9, "upper_mark_eV": -3.4}, "Eu 4f": {"electrons_per_atom": 6.9, "centre_eV": -0.17, "lower_mark_eV": -0.3, "upper_mark_eV": -0.1}, "B 2p": {"electrons_per_atom": 1.0, "centre_eV": -8.09, "lower_mark_eV": -8.7, "upper_mark_eV": -7.2}, "O 2p": {"electrons_per_atom": 4.9, "centre_eV": -6.44, "lower_mark_eV": -9.0, "upper_mark_eV": -4.7}, "Cl 3p": {"electrons_per_atom": 5.3, "centre_eV": -6.6, "lower_mark_eV": -7.4, "upper_mark_eV": -5.6}}, "shares_within_0.3_eV_of_the_valence_band_top_percent": {"Eu 4f": 98, "Eu 5d": 1, "O 2p": 1}, "shares_within_0.3_eV_of_the_conduction_band_bottom_percent": {"Eu 5d": 30, "Eu 4f": 14, "O 2p": 3, "Cl 3p": 1, "B 2p": 1, "the rest": 51}, "shares_of_the_highest_filled_state_percent": {"Eu 4f": 97, "O 2p": 1, "Eu 5d": 1, "the rest": 1}, "shares_of_the_lowest_empty_state_percent": {"Eu 5d": 23, "Eu 4f": 22, "O 2p": 1, "Cl 3p": 1, "the rest": 53}, "other_spins_edge_below_the_valence_band_top_eV": 4.12, "other_spins_edge_above_the_conduction_band_bottom_eV": 0.31, "top_and_bottom_have_opposite_spins": false}, "structure": {"cell": {"a": 9.958, "b": 14.168, "c": 7.365}, "sites": [["Eu", "4a", 0.238, 0, 0], ["Eu", "4b", 0, 0.3645, 0.25], ["Eu", "4b", 0, 0.6372, 0.25], ["Eu", "8c", 0.1325, 0.1272, 0.5616], ["B", "4a", 0.6289, 0, 0], ["B", "8c", 0.1988, 0.2129, 0.9698], ["O", "4a", 0.4891, 0, 0], ["O", "8c", 0.1196, 0.147, 0.8848], ["O", "8c", 0.1469, 0.3005, 0.0117], ["O", "8c", 0.1676, 0.3074, 0.5096], ["O", "8c", 0.1952, 0.4994, 0.1638], ["Cl", "4b", 0, 0.0507, 0.25]], "relaxed_in": "r²SCAN", "starting_structure": "a calculated one from the Materials Project"}, "ground_state": {"method": "r²SCAN", "program": "our DFT code", "energy_above_hull_meV_per_atom": 26, "magnetic_order": "ferromagnetic"}, "notes_on_the_results": {"notes": ["The rest of the states lies in shells that aren't named, such as most elements' outer s, or in no orbital, as between the atoms. At the conduction-band bottom it is so large that the named shells are a poor description. Most metals' empty p shells aren't projected on, so their neighbours' counts and shares take in part of that weight.", "The remaining notes are on the crystal's structure and ground state.", "Going by its formulas, the lowest mixture of competing phases holds more trivalent Eu than the crystal does. r²SCAN binds that ion too weakly, and so puts the crystal too low against that mixture."]}, "run_times": {"this_property": ["Our DFT code, r²SCAN single point with density of states (36 atoms, 4×4×4 k-mesh, 392-point k-mesh for the density of states, spin-polarised): 7.3 min on 16 vCPUs (AMD EPYC)."]}}